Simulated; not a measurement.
{"formula": "SrMnO3", "space_group": "C222_1", "property": "band gap", "method": {"name": "HSE06, without phonons or spin–orbit coupling", "program": "dft", "known_error": "In our tests on 44 magnetic insulators of 3d metals, HSE06 missed the measured gap, mostly an edge of absorption, by 0.7 eV on average, and was usually too wide."}, "notes": ["Excitations within a partly filled d shell can absorb light far below this gap.", "The remaining notes are on the crystal's structure and ground state.", "r²SCAN+U can choose the wrong magnetic order, or give one to a crystal that really has none."], "values": {"band_gap_eV": 3.55, "gap_type": "direct", "valence_top_at": "Γ", "conduction_bottom_at": "Γ", "least_direct_gap_eV": 3.55, "sizes_of_the_largest_moments_within_atomic_spheres_μB": {"Mn": 2.55}}, "measured": ["Measured on SrMnO3 (4H hexagonal perovskite, P63/mmc): band gap 2.5 eV (film, UV-Vis transmission).", "Measured: ordered moment 2.27 μB (4-layer polytype, for Mn, neutron powder diffraction).", "Measured: ordered moment 2.27 μB (for Mn, at a low temperature, by neutron diffraction, on a powder)."], "structure": {"cell": {"a": 5.452, "b": 9.434, "c": 9.085}, "sites": [["Sr", "4a", 0.0167, 0, 0], ["Sr", "4b", 0, 0.3359, 0.25], ["Mn", "8c", 0.0156, 0.3329, 0.887], ["O", "4a", 0.5344, 0, 0], ["O", "4b", 0, 0.8193, 0.25], ["O", "8c", 0.2153, 0.2498, 0.4867], ["O", "8c", 0.227, 0.4086, 0.7382]], "relaxed_in": "r²SCAN+U (U = 1.7 eV on Mn)", "starting_structure": "a calculated one from the Materials Project"}, "ground_state": {"method": "r²SCAN+U", "program": "dft", "energy_above_hull_meV_per_atom": 0, "band_gap_eV": 2.39, "magnetic_order": "antiferromagnetic"}, "run_times": {"this_property": ["HSE06 single point with band energies (20 atoms, 32 k-points, bands at 1 k-point, spin-polarised): 76 s on 16 vCPUs (AMD EPYC)."]}}